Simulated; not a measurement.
{"formula": "Zr2Fe3Ga4", "space_group": "Fmmm", "property": "plasma frequency and Fermi velocity", "method": {"name": "r²SCAN", "program": "The DFT code and BoltzTraP2 26.3.1", "known_error": "In our tests on 28 metals, its plasma frequencies missed the measured ones by 13% in the median and were mostly too high, most of all in the magnets Fe and FeSn, at 1.7 and 2.6 times the measured."}, "notes": ["BoltzTraP2 interpolated the bands from 698 irreducible k-points. The sums over the Fermi surface are at 300 K, without spin–orbit coupling. The plasma frequency is Drude's, unscreened. All electrons are taken to have one mean free path λ, which isn't calculated. Correlations that make electrons heavier are left out.", "These are the figures of the magnetic order that is given, and can change much with that order.", "The remaining notes are on the crystal's structure and ground state.", "r²SCAN puts the magnetic metals Cr, Fe and Co too low in energy beside many of their compounds, so one that has been made can seem unstable, most of all where that element is among its competing phases.", "r²SCAN can give a metal moments that are too large, or that the real one lacks, and can choose the wrong order."], "values": {"plasma_frequency_eV": 3.65, "rms_fermi_velocity_1e5_m_per_s": 4.79, "resistivity_times_mean_free_path_1e-16_ohm_m2": 18.7, "lowest_plasma_frequency_eV": 2.89, "highest_plasma_frequency_eV": 4.0, "resistivity_times_mean_free_path_along_best_axis_1e-16_ohm_m2": 15.6, "resistivity_times_mean_free_path_along_worst_axis_1e-16_ohm_m2": 29.9, "spin_polarisation_of_current_percent": 45}, "structure": {"cell": {"a": 5.058, "b": 8.726, "c": 12.464}, "sites": [["Zr", "8i", 0, 0, 0.3736], ["Fe", "4a", 0, 0, 0], ["Fe", "8e", 0.25, 0.25, 0], ["Ga", "16m", 0, 0.1649, 0.1683]], "relaxed_in": "r²SCAN", "starting_structure": "a calculated one from the Alexandria database"}, "ground_state": {"method": "r²SCAN", "program": "dft", "energy_above_hull_meV_per_atom": 64, "magnetic_order": "ferromagnetic"}, "notes_on_the_results": {"notes": ["The plasma frequency is 4.00 eV along b, 3.96 along a and 2.89 along c, with a root mean square of 3.65.", "The resistivity times λ is 15.6 × 10⁻¹⁶ Ω m² along a, 15.9 along b and 29.9 along c, with a harmonic mean of 18.7.", "The mean plasma frequency is 3.11 eV for the majority spin and 1.92 eV for the minority spin, which add in squares. In these sums the two spins have 0.23 and 0.11 states per eV and atom, with root-mean-square velocities of 4.96 and 4.42 × 10⁵ m/s. With one relaxation time, the current's spin polarisation is 45%, in favour of the majority spin."]}, "run_times": {"this_property": ["r²SCAN single point with band energies, 5 runs (9 atoms, 672 k-points, spin-polarised): from 18 s (bands at 110 k-points) to 40 s (bands at 698 k-points) on 16 vCPUs (AMD EPYC), summing to 2.5 min.", "BoltzTraP2, band interpolation and Boltzmann transport, 3 runs (9 atoms): from 7 s (12 bands, 110 irreducible k-points) to 13 s (13 bands, 698 irreducible k-points) on 4 vCPUs (AMD EPYC), summing to 29 s.", "Together these used 42 vCPU-minutes."]}}